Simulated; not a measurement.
{"formula": "SnS2", "space_group": "Ibam", "property": "refractive index and optical absorption", "method": {"name": "r²SCAN+rVV10 by independent particles, moved to HSE06's gap, without excitons, local fields, phonons or spin–orbit coupling", "program": "dft", "known_error": "In our tests on 54 crystals with direct gaps over 1.2 eV, it missed the refractive index measured below the gap by 3% on average, while Abbe numbers were about a quarter too high, and absorption near the edge was often only half the measured."}, "notes": ["Local fields would lower the index and the absorption most for light polarised perpendicular to its chains.", "The onsets share the error of HSE06's gap. In our tests on 150 semiconductors to which it gave 1 to 4 eV, HSE06 missed the measured gap by 0.3 eV on average, and was up to about 1 eV too narrow in ionic ones.", "The remaining notes are on the crystal's structure and ground state.", "The gap in r²SCAN+rVV10 is typically 20 to 30% too narrow, by our tests."], "caution": "The crystal's structure or ground state is in some doubt; see the notes after the results.", "structure": {"cell": {"a": 6.323, "b": 8.541, "c": 6.447}, "sites": [["Sn", "4a", 0, 0, 0.25], ["S", "8j", 0.2159, 0.1381, 0]], "relaxed_in": "r²SCAN+rVV10", "starting_structure": "a calculated one from the Open Quantum Materials Database"}, "values": {"refractive_index_at_long_wavelengths": 2.27, "electronic_permittivity": 5.15, "refractive_index_at_589_nm": 2.4, "refractive_index_at_589_nm_by_polarisation": {"along a": 2.33, "along b": 2.27, "along c": 2.57}, "birefringence_at_long_wavelengths": 0.291, "birefringence_at_589_nm": 0.308, "abbe_number": 13, "onset_of_direct_absorption_at_1_per_μm_eV": 3.11, "onset_above_band_gap_eV": 0.08, "onset_of_direct_absorption_at_10_per_μm_eV": 3.55, "direct_absorption_at_589_nm_per_μm": 0, "efficiency_of_an_ideal_solar_cell_0.5_μm_thick_by_direct_absorption_percent": 3.5}, "measured": ["Measured on SnS2 (P-3m1): electronic permittivity 7.6 (in the basal plane).", "Measured on SnS2 (P-3m1): electronic permittivity 5.7 (along c).", "Measured on SnS2 (P-3m1): refractive index 2.16 (at 589 nm, least principal value).", "Measured on SnS2 (P-3m1): refractive index 2.85 (in the basal plane).", "Measured on SnS2 (P-3m1): refractive index 2.16 (along c).", "Measured on SnS2 (P-3m1): refractive index 2.85 (at 589 nm, middle principal value).", "Measured on SnS2 (CdI2 type, P-3m1): size of the birefringence 0.69 (single crystal, at 690 nm)."], "ground_state": {"method": "r²SCAN+rVV10", "program": "dft", "energy_above_hull_meV_per_atom": 157, "magnetic_order": "none"}, "notes_on_the_results": {"notes": ["Every transition is moved up by 0.64 eV, which makes the least direct gap 3.03 eV, as in HSE06. That is also its band gap.", "The transition across r²SCAN+rVV10's least direct gap, at Γ, is allowed: its Kane energy 2|p|²/m is 2.05 eV, as a mean over polarisations (0.00 along a, 6.1 along b and 0.00 along c). Another strong transition lies only 0.11 eV higher, and isn't counted.", "Some polarisation reaches 1 per μm at 3.04 eV, and at 3.48 eV all of them do, a spread of 0.44 eV. By axis, it is first reached at 3.15 eV along a, 3.04 eV along b and 3.48 eV along c.", "Up to 10 eV, the mean ε₂, smoothed by 0.1 eV, has peaks of 3.8 at 4.3 eV, 9.7 at 5.8 eV and 5.2 at 9.3 eV.", "Sunlight (AM1.5G) offers 1.7 mA/cm² above the band gap of 3.03 eV, of which a film 500 nm thick on a mirror, with no reflection at its front, absorbs 1.4. With only the radiative loss of a perfect absorber with that gap, a film's efficiency would be 3.5%.", "The remaining notes are on the crystal's structure and ground state.", "The crystal's relaxation moved far from the starting structure.", "The crystal lies 157 meV per atom above another structure of this formula, a measured one (COD 7038079) in space group P-3m1."]}, "run_times": {"this_property": ["HSE06 single point with band energies (6 atoms, 4×4×4 k-mesh, bands at 3 k-points): 13 s on 16 vCPUs (Intel Xeon).", "r²SCAN+rVV10 single point with independent-particle optics (6 atoms, 108 k-points, 58 bands, k·p interpolation between the k-points): 39 s on 4 vCPUs (Intel Xeon).", "r²SCAN+rVV10 single point with independent-particle optics (6 atoms, 108 k-points, 1 k-point for the optics, 12 empty bands): 23 s on 4 vCPUs (Intel Xeon).", "Together these used 7.6 vCPU-minutes."]}}